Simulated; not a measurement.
{"formula": "Sr11Re4O24", "space_group": "I4_1/a", "property": "electric field gradients and quadrupole couplings", "method": {"name": "r²SCAN", "program": "dft", "known_error": "In our tests on 74 crystals, none a known magnet or with a U, 83 quadrupole couplings lay typically 10% from the measured ones, but small ones can be far off, and in four salts with nearly degenerate d orbitals Fe's Mössbauer splittings were mostly 1.6 to 3 times too large."}, "notes": ["The gradients are for atoms at rest. Vzz is the tensor's principal value of largest size. A coupling is the size of eQVzz/h, for the isotope's tabulated quadrupole moment Q (Stone, IAEA, INDC(NDS)-0833, 2021). A site's number counts its element's sites in the structure's order. The gradients are calculated with harder PAW data than usual, which can change the gradients at elements other than Re by about a tenth.", "Spin–orbit coupling is left out, which can move the gradients at and beside Re. In our tests it moved some heavy elements' by next to nothing, and Bi's in Bi₂Se₃ by over half.", "The gradients are those of the magnetic state, whose order, uneven filling of the orbitals or slight distortion can give a site a gradient or an asymmetry that the structure's symmetry forbids. Where it makes a site's atoms differ, the largest is given. An NQR line leaves out the hyperfine field of that order, which would split it.", "The remaining notes are on the crystal's structure and ground state.", "The magnetic orders were compared without spin–orbit coupling, which is strong on Re, and can change which is lowest.", "r²SCAN can choose the wrong magnetic order, or give one to a crystal that really has none."], "caution": "Some of these results are doubtful; see the notes after them.", "values": {"sites": {"Sr1": {"Vzz_1e21_V_per_m2": 10.0, "asymmetry": 0.0, "isotope": "87Sr", "quadrupole_coupling_size_MHz": 74.1, "highest_NQR_line_MHz": 12.3}, "Sr2": {"Vzz_1e21_V_per_m2": 2.7, "asymmetry": 0.96, "isotope": "87Sr", "quadrupole_coupling_size_MHz": 19.9, "highest_NQR_line_MHz": 3.06}, "Sr3": {"Vzz_1e21_V_per_m2": 6.75, "asymmetry": 0.73, "isotope": "87Sr", "quadrupole_coupling_size_MHz": 49.8, "highest_NQR_line_MHz": 7.93}, "Sr4": {"Vzz_1e21_V_per_m2": 6.86, "asymmetry": 0.47, "isotope": "87Sr", "quadrupole_coupling_size_MHz": 50.6, "highest_NQR_line_MHz": 8.28}, "Re1": {"Vzz_1e21_V_per_m2": -13.8, "asymmetry": 0.47, "Vzz_axis": "at 56° to its shortest bond (to O)", "isotope": "187Re", "quadrupole_coupling_size_MHz": 645, "highest_NQR_line_MHz": 186}, "Re2": {"Vzz_1e21_V_per_m2": 9.42, "asymmetry": 0.54, "Vzz_axis": "at 63° to its shortest bond (to O)", "isotope": "187Re", "quadrupole_coupling_size_MHz": 442, "highest_NQR_line_MHz": 126}, "O1": {"Vzz_1e21_V_per_m2": 3.25, "asymmetry": 0.56, "isotope": "17O", "quadrupole_coupling_size_MHz": 2.01, "highest_NQR_line_MHz": 0.573}, "O2": {"Vzz_1e21_V_per_m2": 1.12, "asymmetry": 0.66, "isotope": "17O", "quadrupole_coupling_size_MHz": 0.695, "highest_NQR_line_MHz": 0.194}, "O3": {"Vzz_1e21_V_per_m2": 1.83, "asymmetry": 0.68, "isotope": "17O", "quadrupole_coupling_size_MHz": 1.13, "highest_NQR_line_MHz": 0.316}, "O4": {"Vzz_1e21_V_per_m2": -0.63, "asymmetry": 0.58, "isotope": "17O", "quadrupole_coupling_size_MHz": 0.389, "highest_NQR_line_MHz": 0.11}, "O5": {"Vzz_1e21_V_per_m2": 1.5, "asymmetry": 0.3, "isotope": "17O", "quadrupole_coupling_size_MHz": 0.929, "highest_NQR_line_MHz": 0.274}, "O6": {"Vzz_1e21_V_per_m2": 4.13, "asymmetry": 0.74, "isotope": "17O", "quadrupole_coupling_size_MHz": 2.56, "highest_NQR_line_MHz": 0.707}}}, "structure": {"origin_choice": 2, "cell": {"a": 11.651, "c": 16.222}, "sites": [["Sr", "4a", 0, 0.25, 0.125], ["Sr", "8e", 0, 0.25, 0.3638], ["Sr", "16f", 0.0234, 0.0372, 0.7167], ["Sr", "16f", 0.2036, 0.0144, 0.1384], ["Re", "8c", 0, 0, 0], ["Re", "8d", 0, 0, 0.5], ["O", "16f", 0.0123, 0.4713, 0.118], ["O", "16f", 0.079, 0.4233, 0.5844], ["O", "16f", 0.0941, 0.1274, 0.4774], ["O", "16f", 0.1048, 0.4397, 0.4234], ["O", "16f", 0.1109, 0.1144, 0.9948], ["O", "16f", 0.122, 0.3856, 0.9789]], "relaxed_in": "r²SCAN", "starting_structure": "a calculated one from the Materials Project"}, "ground_state": {"method": "r²SCAN", "program": "dft", "energy_above_hull_meV_per_atom": 0, "magnetic_order": "ferromagnetic", "kind_of_order_is_decided_in_this_method": false}, "notes_on_the_results": {"notes": ["By Löwdin's projections, Re1's d orbitals hold 4.65 electrons, and dxy + dx²−y² − (dxz + dyz)/2 − dz² is −0.16, with z along the axis of Vzz; Re2's d orbitals hold 4.47 electrons, and dxy + dx²−y² − (dxz + dyz)/2 − dz² is −0.01, with z along the axis of Vzz. These counts move charge from anions to cations, so they compare only between sites with like neighbours, and to about 0.03 electron. A positive imbalance makes Vzz more positive, but uneven p orbitals, which aren't counted, often outweigh it.", "Where the asymmetry is near 1, Vzz's sign and axis say little.", "The remaining notes are on the crystal's structure and ground state.", "The magnetic order is undecided, since the lowest states are too close to rank with confidence.", "The ground state's band edges weren't searched for again with spin–orbit coupling, so its gap with that may be too wide.", "Without a U, the gap in r²SCAN of a compound with moments on an open d shell can be several times too narrow."]}, "run_times": {"this_property": ["r²SCAN single point with electric field gradients (78 atoms, 5×5×5 k-mesh, spin-polarised, 800 eV cutoff): 19 min on 32 vCPUs (Intel Xeon).", "r²SCAN single point with electric field gradients (78 atoms, 4×4×4 k-mesh, spin-polarised, 800 eV cutoff): 22 min on 16 vCPUs (Intel Xeon).", "r²SCAN single point (78 atoms, 108 k-points, spin-polarised): 15 min on 16 vCPUs (Intel Xeon).", "Together these used 20 vCPU-hours."]}}